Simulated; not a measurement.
{"molecule": "HfCl(OEt)", "what": "The cross section and rate for the ionisation of chloro(ethoxo)hafnium by electrons, with its polarisability, in the gas", "formula": "C2H5ClHfO", "ligands": {"OEt": "ethoxo"}, "about": "Each species is calculated as one molecule in vacuum, in its lowest form found. Molecules are chosen to fill series, and some have never been made.", "series": ["The ions of MCl(OEt), in the gas", "The ions of Hf(OEt)X, in the gas", "The ions of HfClX, in the gas", "The ions of HfClₙ(OEt), in the gas", "The ions of HfCl₂₋ₙ(OEt)ₙ, in the gas"], "method": {"structure": "The lowest form found of the neutral, a singlet, from starts that the learned potential OrbMol-v2 proposed. It was relaxed in ωB97X-D3(BJ), in PySCF.", "cross_section": "The binary-encounter-Bethe (BEB) model of Kim and Rudd (Phys. Rev. A 50, 3954), a formula with no fitted constant, on the binding and kinetic energies of Hartree–Fock orbitals from PySCF 2.15.1. Those are in def2-TZVP. The level with the largest share (100%) of the orbital that ωB97X-D3(BJ)'s ion lacks is moved to ωB97M-V's vertical ionisation energy, as is any that lies above that, and the others keep Hartree–Fock's energies, which are often too deep. The rates depend strongly on those levels, so they're rougher than the peak. It's the total over all the ions that a collision gives, but leaves out excitation followed by autoionisation. Orbitals of like energies are listed together. Atoms beyond Ne have that basis uncontracted, and SBKJC core potentials, after Huo and Kim (Chem. Phys. Lett. 319, 576). Ionisation from those cores is left out.", "on_G₀W₀'s_levels": "The same sum, on ωB97X-D3(BJ)'s orbitals in that basis, with their binding energies from PySCF's G₀W₀ (density-fitted, by analytic continuation), and with no level moved. Each estimates a band of the photoelectron spectrum, without spin–orbit coupling, though beyond about 20 eV a real band often breaks up into satellites. Levels that DFT puts deeper than 40 eV only keep DFT's energies, and are marked so. A level's make-up is Löwdin's, in the free atoms' orbitals.", "dipole_and_polarisability": "ωB97M-V without its VV10 term, in PySCF, with all electrons in x2c-TZVPPall and diffuse functions. The polarisability is the electronic part alone, from the dipole in small static fields."}, "checks_against_measurements": ["On 1 measured peak cross section of a transition metal's compound, BEB on Hartree–Fock's levels is off by 0.30 Å² (2.0%), but that is too few to judge. BEB on G₀W₀'s levels is off by 9.7%.", "The rates, and the cross sections away from the peak, aren't checked.", "On 23 measured first photoelectron bands of transition metals' compounds (mostly closed shells), G₀W₀ is off by a mean of 0.25 eV (2.6%) and at most 0.7 eV, which passes the limit of 5% that was set beforehand. Their deeper levels aren't checked.", "On 16 measured polarisabilities (of hydrides, halides, three metallocenes and OsO4), ωB97M-V is off by a mean of 0.31 Å³ (3.6%), which passes the limit of 6% that was set beforehand, as do its trends. It had no case like this one, so this counts as unchecked."], "vertical_ionisation_energy_eV": {"ωB97M-V": 7.41, "PBE0-D3(BJ)": 7.13, "r²SCAN-D4": 7.2, "B2GP-PLYP-D3(BJ)": 7.22, "CCSD(T)": 7.39}, "Hartree–Fock_orbitals_[binding_eV,kinetic_eV,electrons]": [[7.1, 16.7, 2, "moved to the ionisation energy"], [12.3, 29.5, 4], [12.7, 36.5, 2], [12.7, 42.8, 2], [13.4, 28.4, 2], [14.8, 30.5, 2], [14.8, 35.3, 2], [16.4, 43.4, 2], [17.9, 42.9, 2], [18.0, 30.6, 2], [23.1, 40.7, 2], [27.6, 40.0, 2], [28.7, 16.3, 2], [36.1, 70.5, 2], [46.0, 43.6, 6], [82.8, 33.3, 2], [306.4, 435.9, 4], [559.6, 794.4, 2]], "BEB_cross_section_Å²": {"8 eV": 0.23, "10 eV": 1.02, "12 eV": 1.69, "15 eV": 3.31, "20 eV": 6.46, "30 eV": 10.7, "50 eV": 13.9, "70 eV": 14.5, "100 eV": 14.0, "200 eV": 11.1, "500 eV": 6.48, "1000 eV": 3.93}, "its_peak": {"eV": 71, "Å²": 14.5}, "BEB_rate_coefficient_for_Maxwellian_electrons_m³_per_s": {"kT = 2 eV": {"value": 1.1e-15, "with_the_methods'_highest_and_lowest_ionisation_energies": [1.1e-15, 1.3e-15]}, "kT = 3 eV": {"value": 5.6e-15, "with_the_methods'_highest_and_lowest_ionisation_energies": [5.6e-15, 6.4e-15]}, "kT = 5 eV": {"value": 2.7e-14, "with_the_methods'_highest_and_lowest_ionisation_energies": [2.7e-14, 2.9e-14]}, "kT = 10 eV": {"value": 1.2e-13, "with_the_methods'_highest_and_lowest_ionisation_energies": [1.2e-13, 1.2e-13]}}, "on_G₀W₀'s_levels": {"G₀W₀_levels_[binding_eV,kinetic_eV,electrons,make-up]": [[7.1, 17.8, 2, "64% Hf 6s, 32% Hf 5d"], [11.4, 41.7, 4, "40% O 2p, 34% Cl 3p"], [11.8, 30.4, 4, "60% Cl 3p"], [12.4, 29.1, 2, "77% Cl 3p"], [13.8, 35.0, 2, "43% C 2p, 31% H 1s"], [14.1, 31.1, 2, "50% C 2p, 35% H 1s"], [15.0, 42.1, 2, "50% C 2p, 32% O 2p"], [16.6, 36.8, 4, "45% C 2p, 27% O 2p"], [20.8, 42.2, 2, "31% C 2s, 30% H 1s"], [24.1, 16.5, 2, "86% Cl 3s"], [24.3, 41.6, 2, "48% C 2s, 25% H 1s"], [30.7, 70.7, 2, "61% O 2s"], [42.0, 43.5, 6, "98% Hf 5p", "DFT's"], [74.3, 33.7, 2, "99% Hf 5s", "DFT's"], [280.4, 435.5, 4, "99% C 1s", "DFT's"], [523.4, 793.8, 2, "100% O 1s", "DFT's"]], "BEB_cross_section_Å²": {"8 eV": 0.371, "10 eV": 1.2, "12 eV": 2.02, "15 eV": 4.16, "20 eV": 7.76, "30 eV": 12.4, "50 eV": 15.8, "70 eV": 16.4, "100 eV": 15.7, "200 eV": 12.3, "500 eV": 7.14, "1000 eV": 4.32}, "its_peak": {"eV": 68, "Å²": 16.4}, "BEB_rate_coefficient_for_Maxwellian_electrons_m³_per_s": {"kT = 2 eV": 1.4e-15, "kT = 3 eV": 6.9e-15, "kT = 5 eV": 3.2e-14, "kT = 10 eV": 1.4e-13}, "agreement": "Its first level, at 7.12 eV, is 3% below ωB97M-V's vertical ionisation energy without its spin–orbit shift. Its peak is 13% above that on Hartree–Fock's levels, and its rate at kT = 3 eV is 23% above theirs."}, "in_ωB97M-V": {"dipole_moment_D": 3.3, "mean_polarisability_Å³": 16.2}, "atoms_in_ωB97X-D3(BJ)_Å": "Hf 0.000 0.000 0.000; Cl -1.772 -0.721 -1.364; C 0.560 -1.159 3.666; C 1.528 -0.304 2.869; O 1.020 -0.028 1.583; H -0.398 -0.645 3.781; H 0.965 -1.365 4.660; H 0.384 -2.111 3.160; H 1.711 0.649 3.375; H 2.490 -0.813 2.753", "run_times": ["ωB97X-D3(BJ) relaxations of a neutral species, with its vibrations, and its single points in four functionals and with spin–orbit coupling, and its ions at that structure, its Hartree–Fock orbitals and its dipole in small fields, in PySCF (10 atoms): 1,631 s on 8 vCPUs (AMD EPYC).", "a repeat of a neutral's Hartree–Fock orbitals, in PySCF (10 atoms): 12 s on 16 vCPUs (AMD EPYC).", "ωB97X-D3(BJ) single points of a neutral and its cation, with the neutral's Hartree–Fock orbitals and G0W0 levels, in PySCF (10 atoms): 77 s on 4 vCPUs (Intel Xeon)."]}